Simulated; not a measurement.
{"material": "amorphous Hf₅₃Si₂₄Al₂₃ oxide", "nominal_atomic_percent": {"Al": 7.97, "Hf": 18.37, "O": 65.34, "Si": 8.32}, "how_its_cells_were_made": "The learned potential PET-MAD-S 1.6 cooled 6 melts of about 99 atoms (starting temperature 4300 to 4500 K) at 95 to 99 K/ps, with its pressure corrected to DFT's, to 45% of their starting temperature, and then to 300 K in a few ps. VASP, in r²SCAN+rVV10 without spin, then relaxed each glass's atoms and volume at 0 K. Springs kept the hot anions from pairing. So fast a quench leaves more disorder than a real glass has, and the composition may really crystallise or unmix.", "cell": "Number 5 of 6. One cell's values scatter about the glass's.", "atoms_in_the_cell": {"Al": 8, "Hf": 18, "O": 64, "Si": 8}, "structure": {"method": "A learned potential's quench, last relaxed in r²SCAN+rVV10 by our DFT code.", "cubic_cell_side_angstrom": 10.555, "positions_angstrom": {"Al": [[9.46, 9.75, 8.66], [4.08, 5.92, 9.05], [5.82, 4.66, 1.13], [8.2, 1.43, 7.97], [5.26, 2.23, 6.45], [6.53, 0.03, 9.87], [0.38, 1.71, 7.47], [6.13, 7.44, 0.02]], "Hf": [[5.9, 8.14, 7.65], [0.13, 0.6, 3.31], [3.48, 9.67, 9.62], [9.33, 6.92, 2.87], [3.89, 2.42, 9.91], [9.18, 6.59, 10.35], [3.66, 6.46, 6.06], [9.03, 8.95, 5.5], [1.67, 4.07, 4.55], [6.96, 4.81, 8.35], [1.45, 4.36, 0.77], [8.67, 3.11, 0.03], [6.68, 4.65, 5.0], [3.62, 10.2, 2.78], [6.82, 8.89, 2.39], [9.45, 3.84, 3.18], [1.12, 7.8, 7.97], [4.04, 6.69, 2.88]], "O": [[6.2, 3.76, 6.81], [9.89, 8.27, 9.44], [7.07, 0.26, 2.56], [0.23, 2.46, 4.07], [5.43, 1.35, 10.21], [2.8, 6.68, 7.97], [4.29, 0.77, 6.41], [2.67, 4.56, 6.38], [1.89, 8.34, 10.0], [9.11, 2.11, 2.14], [9.34, 2.09, 6.66], [8.17, 8.39, 3.71], [7.31, 3.82, 1.23], [5.41, 4.71, 9.9], [1.82, 7.61, 5.84], [2.83, 5.75, 4.19], [7.23, 6.89, 9.28], [0.09, 3.15, 0.2], [5.35, 2.95, 4.75], [4.65, 1.34, 2.72], [7.02, 1.36, 6.45], [0.35, 9.31, 4.32], [2.71, 6.37, 1.22], [1.55, 1.02, 6.42], [3.8, 9.55, 1.0], [2.72, 0.92, 9.57], [5.26, 6.02, 7.59], [4.6, 8.19, 6.25], [7.51, 8.42, 6.57], [0.73, 6.11, 10.21], [9.73, 7.05, 5.04], [8.9, 0.38, 4.77], [10.24, 9.23, 7.13], [3.0, 3.19, 0.94], [8.07, 5.42, 6.52], [5.3, 9.77, 8.69], [10.3, 4.62, 5.24], [6.51, 9.14, 0.38], [2.81, 9.9, 4.96], [0.89, 4.55, 2.73], [2.58, 8.16, 3.27], [9.53, 10.22, 1.93], [4.88, 4.15, 2.54], [7.95, 1.04, 0.19], [1.84, 0.37, 2.52], [8.14, 5.38, 3.71], [2.54, 9.51, 7.66], [2.95, 2.79, 3.95], [8.05, 7.43, 1.33], [8.0, 2.97, 4.5], [1.12, 3.17, 7.95], [9.47, 5.3, 1.52], [4.64, 7.5, 9.64], [3.95, 2.84, 7.81], [10.43, 6.29, 7.43], [9.95, 0.91, 8.7], [7.77, 10.32, 8.56], [5.62, 6.44, 1.44], [2.88, 4.52, 9.24], [5.06, 8.53, 3.17], [8.72, 4.86, 9.46], [5.28, 6.02, 4.63], [0.31, 7.62, 1.68], [7.59, 2.81, 8.84]], "Si": [[1.47, 7.27, 0.6], [8.29, 1.71, 5.46], [1.81, 8.65, 4.6], [8.34, 0.73, 1.71], [4.45, 2.79, 3.37], [2.86, 0.07, 6.47], [9.64, 5.81, 6.12], [2.57, 3.77, 7.79]]}}, "density": {"method": "The volume that VASP's r²SCAN+rVV10 gave after the learned potential's quench.", "known_error": "It was 4% from the measured density (root mean square) in 45 oxide glasses and dense films.", "g_per_cm3": 6.6}, "thermal_conductivity": {"method": "Calculated by the harmonic theory of Allen and Feldman, in r²SCAN+rVV10 without spin, by our plane-wave PAW DFT code. That relaxed the cell's atoms again at its volume, to 0.003 eV/Å, and found its force constants by perturbation theory, at 500 eV and Γ. They were interpolated to 4×4×4 wavevectors, with the long-ranged forces of the Born charges. A mode's diffusivity sums its couplings to the others by the heat flux, and we gave that sum's delta function a Gaussian's standard deviation of 1.3 meV, which is four spacings of the lower half of the modes. The modes have Bose–Einstein statistics, and the structure is frozen at every temperature. Anharmonicity, the long free paths of sound waves, any electrons' heat and a film's interfaces are left out.", "known_error": "It usually reads low, and it failed its check on films. For about 55 bulk oxide glasses at room temperature, it gave a median 0.8 of the measured value, and 0.65 to 1.1 for eight in ten. About a quarter of those were measured as diffusivities, which we multiplied by our own heat capacities. For 19 oxide and nitride films the median was 0.8 too, but that range was 0.5 to 1.6, and it predicted the changes between one laboratory's films no better than assuming none. In–Zn and In–Ga–Zn oxides read 0.45 to 0.75, and no oxide of Hf or Zr could be checked. Other temperatures are nearly unchecked, and the cold values can be much lower still, as Si₃N₄'s was at 100 K.", "at_300_k_w_per_m_k": 0.748, "along_x_y_and_z_at_300_k_w_per_m_k": [0.783, 0.735, 0.726], "by_temperature_w_per_m_k": {"100 K": 0.351, "150 K": 0.494, "200 K": 0.604, "250 K": 0.686, "300 K": 0.748, "400 K": 0.83, "500 K": 0.878, "600 K": 0.908}}, "dielectric_response": {"method": "Perturbation theory in r²SCAN+rVV10 by our DFT code, on a shifted 2×2×2 mesh, with the ions' part from the harmonic modes at Γ. One soft mode can dominate that part in a cell.", "known_error": "These weren't themselves checked against measurements. In 356 oxide cells both constants were a median 2% above those of a method in VASP, whose static constant erred by about 25% against measured oxides. That one was 1.6 to 1.8 times too high for five of nine films with much La or Zr, and only 0.4 to 0.6 of the four highest measured constants, those of Nb₂O₅, SrTa₂O₆, LaLuO₃ and a bismuth borate.", "electronic_dielectric_constant": 3.57, "static_dielectric_constant": 12.7, "mean_born_charges_e": {"Al": 2.95, "Hf": 4.76, "O": -2.14, "Si": 3.42}}, "run_times": ["r²SCAN+rVV10 relaxation, perturbation theory with a field and Allen–Feldman sums in our DFT code (98 atoms): 680 s on 16 vCPUs (AMD EPYC)."]}